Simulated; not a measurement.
{"formula": "Ca3LaCr2Ti2O12", "space_group": "P1", "property": "orbital make-up of the electronic states", "method": {"name": "r²SCAN+U (U = 1 eV on Cr and 1.4 eV on Ti), with Löwdin's projections of the states", "program": "our DFT code", "known_error": "In our tests on eleven compounds of Cr to Ni, VASP's U, which acts on other orbitals than our DFT code's, gave the d states 1 to 9 points more of the valence edge, in one made the lowest empty state another band's, and moved the d states' centre up by up to 0.4 eV and the anion's p down by up to 0.6 in the five where those were compared, while another choice of orbitals often changes a share by 10 to 60% of itself."}, "notes": ["Our DFT code projects the states on free atoms' orbitals, made orthogonal by Löwdin's method, and our own script averages over energy, so counts and shares are approximate.", "A shell's centre is the mean energy of the middle 80% of its filled states, over all its element's atoms, and its marks are the means around their 10% and 90% points. Its count includes its share of the bonds, so a formally empty shell has one too.", "What a shell has below the lowest energy that is counted, as in the 2s bands of N, O and F, is left out, so its count can be short.", "Energies are from the valence-band top, and states are counted down to −12 eV. A shell may have gaps between its marks, so its centre is a mean and needn't be a level. Weight in a distant band can pull a mark far out, and the centre too.", "The U lowers the filled states of the shell that it acts on and raises the empty ones, so these figures depend on its size.", "The shares of the highest filled and the lowest empty state are means over any states that are degenerate with them. Those within 0.3 eV can differ, since a flatter band nearby can outweigh that state.", "The rest of the states lies in shells that aren't named, such as most elements' outer s, or in no orbital, as between the atoms. Most metals' empty p shells aren't projected on, so their neighbours' counts and shares take in part of that weight.", "The empty d shell of Ca is projected on for the shares, and not for the counts.", "The d shells of Ca and La are wide enough to take in part of the neighbours' states, so their weight in the filled states can be too high.", "The f shell of La is empty in the free atom, so its count is mixed in from other states, and its weight in the filled states depends much on the projection.", "The remaining notes are on the crystal's structure and ground state.", "In our tests on oxides, the gap in r²SCAN with a U missed measured ones by 0.5 eV on average, and was about as often too wide as too narrow.", "r²SCAN+U can choose the wrong magnetic order, or give one to a crystal that really has none."], "caution": "The crystal's structure or ground state is in some doubt; see the notes after the results.", "structure": {"cell": {"a": 5.401, "b": 5.437, "c": 7.622, "alpha": 89.92, "beta": 89.95, "gamma": 89.36}, "sites": [["Ca", "1a", 0, 0, 0], ["Ca", "1a", 0.0176, 0.9307, 0.5034], ["Ca", "1a", 0.5019, 0.426, 0.5044], ["La", "1a", 0.514, 0.491, 0.001], ["Cr", "1a", 0.0101, 0.4631, 0.2561], ["Cr", "1a", 0.5082, 0.9653, 0.7498], ["Ti", "1a", 0.009, 0.4658, 0.7446], ["Ti", "1a", 0.5108, 0.9622, 0.259], ["O", "1a", 0.0683, 0.4437, 0.0066], ["O", "1a", 0.2221, 0.1826, 0.7113], ["O", "1a", 0.2219, 0.1883, 0.2934], ["O", "1a", 0.2947, 0.6746, 0.7179], ["O", "1a", 0.2978, 0.6783, 0.2889], ["O", "1a", 0.4354, 0.9631, 0.0044], ["O", "1a", 0.5826, 0.9745, 0.5009], ["O", "1a", 0.7251, 0.2516, 0.7807], ["O", "1a", 0.7268, 0.2468, 0.2205], ["O", "1a", 0.7977, 0.7449, 0.2105], ["O", "1a", 0.7951, 0.7487, 0.7941], ["O", "1a", 0.935, 0.4899, 0.4967]], "relaxed_in": "r²SCAN+U (U = 1 eV on Cr and 1.4 eV on Ti)", "starting_structure": "a calculated one from the Materials Project"}, "values": {"filled_shells": {"La 5d": {"electrons_per_atom": 1.2, "centre_eV": -3.61, "lower_mark_eV": -5.2, "upper_mark_eV": -1.6}, "La 4f": {"electrons_per_atom": 0.2, "centre_eV": -2.51, "lower_mark_eV": -4.6, "upper_mark_eV": -1.2}, "Cr 3d": {"electrons_per_atom": 4.0, "centre_eV": -2.9, "lower_mark_eV": -5.2, "upper_mark_eV": -0.2}, "Ti 3d": {"electrons_per_atom": 1.9, "centre_eV": -4.03, "lower_mark_eV": -5.3, "upper_mark_eV": -2.0}, "O 2p": {"electrons_per_atom": 5.0, "centre_eV": -3.1, "lower_mark_eV": -5.0, "upper_mark_eV": -1.4}}, "shares_within_0.3_eV_of_the_valence_band_top_percent": {"Cr 3d": 57, "O 2p": 36, "Ti 3d": 2, "Ca 3d": 1, "La 5d": 1, "the rest": 3}, "shares_within_0.3_eV_of_the_conduction_band_bottom_percent": {"Cr 3d": 59, "O 2p": 35, "Ca 3d": 1, "Ti 3d": 1, "La 5d": 1, "the rest": 3}, "shares_of_the_highest_filled_state_percent": {"Cr 3d": 55, "O 2p": 38, "Ti 3d": 2, "Ca 3d": 2, "the rest": 3}, "shares_of_the_lowest_empty_state_percent": {"Cr 3d": 63, "O 2p": 30, "Ca 3d": 1, "La 5d": 1, "the rest": 4}}, "ground_state": {"method": "r²SCAN+U", "program": "our DFT code", "energy_above_hull_meV_per_atom": 14, "magnetic_order": "antiferromagnetic"}, "notes_on_the_results": {"notes": ["The remaining notes are on the crystal's structure and ground state.", "The electrons with a U may settle in several states, and this is the lowest that a search found in this cell."]}, "run_times": {"this_property": ["Our DFT code, r²SCAN+U single point with density of states, 2 runs (40 atoms, 4×4×4 k-mesh, 8×8×8 k-mesh for the density of states, spin-polarised): 8.4 to 9.8 min each on 16 vCPUs (AMD EPYC).", "Of these, the runs added for the analysis of the shells (methods run: r²SCAN+U) used 2.6 vCPU-hours.", "Of these, the runs added for the analysis of the band edges (methods run: r²SCAN+U) used 2.2 vCPU-hours.", "A calculation may also rest on runs that weren't added for it."]}}